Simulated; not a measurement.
{"formula": "RbCaF3", "space_group": "Pm-3m", "property": "relaxed structure and ground state", "method": {"name": "revPBE", "program": "dft", "in_general": "The crystal is relaxed with density functional theory in a plane-wave PAW code, using revPBE, a GGA functional, with spin. DFT starts from a learned potential's guess (PET-MAD or PET-OMat) where that lies near the starting structure, and from the starting structure too where the guess goes far. A few collinear magnetic orders are tried wherever a moment survives, and the relaxation keeps the starting symmetry unless such an order lowers it. All this is at 0 K, for perfectly ordered crystals, without zero-point energy, spin–orbit coupling, a Hubbard U or long-range dispersion forces."}, "structure": {"cell": {"a": 4.59}, "sites": [["Rb", "1a", 0, 0, 0], ["Ca", "1b", 0.5, 0.5, 0.5], ["F", "3c", 0, 0.5, 0.5]], "relaxed_in": "revPBE", "starting_structure": "a measured one from the Crystallography Open Database", "before_relaxation": {"space_group": "Pm-3m", "cell": {"a": 4.445}, "sites": [["Rb", "1a", 0, 0, 0], ["Ca", "1b", 0.5, 0.5, 0.5], ["F", "3c", 0, 0.5, 0.5]]}}, "values": {"volume_Å3_per_atom": 19.34, "density_g_per_cm3": 3.13, "formation_energy_eV_per_atom": -3.345, "band_gap_eV": 6.44, "least_direct_gap_eV": 6.61, "magnetic_order": "none"}, "measured": ["Measured at an unlisted temperature: a = 4.445 Å (Journal of Physics C 14, 1713, 1981; COD 1530112). The relaxed volume is 10.1% larger."], "notes_on_the_results": {"notes": ["Relaxed RbCaF₃: space group Pm-3m, 5 atoms in the primitive cell, 19.34 Å³ per atom, 3.13 g/cm³", "Neighbours: Rb has 12 F at 3.25 Å [RbF₁₂ cuboctahedron]. Ca has 6 F at 2.29 Å [CaF₆ octahedron]. F has 2 Ca at 2.29 Å (180° apart) and 4 Rb at 3.25 Å. The shortest Rb–Ca distance is 3.97 Å.", "Formation energy: −3.345 eV per atom, from bcc Rb (space group Im-3m), fcc Ca (space group Fm-3m) and F₂ molecules.", "Magnetism: no moments survive from a start with parallel spins.", "Band gap (revPBE): 6.44 eV, indirect, from R to Γ. The least direct gap is 6.61 eV, at Γ."]}, "run_times": {"this_calculation": ["revPBE single point, 2 runs (5 atoms): 3 s (5×5×5 k-mesh, spin-polarised) and 3 s (500 k-points) on 4 vCPUs (Intel Xeon).", "revPBE relaxation (5 atoms, 5×5×5 k-mesh, 5 steps): 4 s on 4 vCPUs (Intel Xeon).", "revPBE single point with band energies, 2 runs (5 atoms, 5×5×5 k-mesh): 3 s (bands at 52 k-points) and 3 s (bands at 16 k-points) on 4 vCPUs (Intel Xeon).", "Together these used 64 vCPU-seconds."]}}